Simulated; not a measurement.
{"formula": "SnV6O12", "space_group": "R-3", "property": "magnetic ground state among collinear orders", "method": {"name": "r²SCAN+U (U = 1 eV on V)", "program": "dft", "known_error": "On oxides and halides with a U in our tests, it told rightly whether a magnet has a net moment or is an antiferromagnet in 158 of 184, missed measured ordered moments by 0.3 μB on average, and gave an order to 10 of 11 that really have none. Its competing phases and elements may have used one too. Put on one zero, their energies agreed within 0.13 meV per atom in nine of ten, but about one magnetic run in fifty ended in another state."}, "notes": ["The moments are spins alone, and a site's is that within a sphere whose radius is about 0.4 of its atom's shortest bond.", "A label such as O1 counts that element's sites, in the structure's order.", "The values with spin–orbit coupling rest on a further run, with no atom moved and the spins started along c. All the others leave it out.", "The polarisation is averaged over about 0.1 eV."], "caution": "Some of these results are doubtful; see the notes after them.", "values": {"magnetic_order": "ferromagnetic", "kind_of_order_is_decided_in_this_method": false, "net_moment_μB_per_formula_unit": 10.0, "magnetisation_T": 0.61, "site_moments_μB": {"V": 1.36, "O1": -0.04, "O2": -0.03}, "spin_polarisation_at_fermi_level_percent": 100, "whole_band_gap_of_the_insulating_spin_eV": 4.08, "with_spin_orbit": {"sizes_of_spin_moments_μB": {"V": 1.36}, "net_spin_moment_μB_per_formula_unit": 10.0}, "without_it_on_the_same_k_points": {"sizes_of_spin_moments_μB": {"V": 1.36}, "net_spin_moment_μB_per_formula_unit": 10.0}, "list_of_orders": [{"order": "parallel spins", "energy_meV_per_magnetic_atom": 0}, {"order": "spins opposed in half of the V–V pairs at 3.16 Å, none at 3.18 Å and none at 3.62 Å", "energy_meV_per_magnetic_atom": 10.5}, {"order": "spins opposed in all of the V–V pairs at 3.16 Å, none at 3.18 Å and none at 3.62 Å", "energy_meV_per_magnetic_atom": 15.2}, {"order": "spins opposed in 2/3 of the V–V pairs at 3.16 Å, 2/3 at 3.18 Å and 2/3 at 3.62 Å", "energy_meV_per_magnetic_atom": 45}]}, "structure": {"cell": {"a": 8.962, "c": 8.237}, "sites": [["Sn", "3a", 0, 0, 0], ["V", "18f", 0.0355, 0.7863, 0.6434], ["O", "18f", 0.0208, 0.8136, 0.8786], ["O", "18f", 0.0293, 0.8186, 0.3866]], "relaxed_in": "r²SCAN+U (U = 1 eV on V)", "starting_structure": "a calculated one from the Alexandria database"}, "ground_state": {"method": "r²SCAN+U", "program": "dft", "energy_above_hull_meV_per_atom": 61}, "notes_on_the_results": {"notes": ["By their coarse meshes of k-points, the list's energies can be several meV off.", "The search of magnetic orders also led to another form, with space group R-3 and 10.14 Å³ per atom, which is 5 meV per atom lower. That form is ferromagnetic, with moments of up to 1.51 μB within atomic spheres.", "The magnetic order is undecided, since the lowest states are too close to rank with confidence. One of them has opposed spins and no net moment, and the values are for another.", "This is the lowest state, but for one that is told of below, found from 11 collinear starts. The list's distances and energies, per V, are from rougher runs with fewer k-points, on the structure relaxed from parallel spins. With the two compared states relaxed and with the full k-points, the best other state lies 0.9 meV per V higher. The best other state turns over less often than the simplest orders do, as with two layers up and two down, or unevenly, as with one spin in four. Against parallel spins, the lowest of the simplest lies at +14.2 meV per V with the full k-points. The list leaves out further states, from +45 up.", "The best other state, which lay at +10.5 meV per V in the rougher runs, has relaxed into a structure that differs from the ground state's by a strain of up to 0.5% and shifts of up to 0.20 Å. A start with parallel spins that is relaxed from there ends in another form, 5 meV per atom below the one whose results are given here. So the difference between the orders holds a change of structure, and isn't only a coupling of the spins.", "The electrons with a U may settle in several states, and this is the lowest that a search found in this cell.", "It is a half-metal, with its gap in the minority spin.", "The crystal comes out as a metal with its U, which suits insulators: a U favours moments, and an order of charges or orbitals that would open a gap can be missed."]}}